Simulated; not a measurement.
{"formula": "VMoMn4", "space_group": "C2", "property": "Bader charges", "method": {"name": "r²SCAN, with Bader's analysis of the density", "program": "our DFT code", "known_error": "In our tests on over 100 crystals, our DFT code's and VASP's mean charges of an element differed by 0.01 e in the median, and by about 0.3 e at most, in perchlorates, where our DFT code's match a calculation with all the electrons."}, "notes": ["A Bader charge is not an oxidation state: in a salt it's usually smaller, and in an alloy it also counts how the atoms share the space.", "Our own script averages the atoms' charges, and gives any maximum of the density on a bond between two like atoms of a non-metal or metalloid to those atoms.", "Electrons between the atoms, as in an electride, count as an atom's unless the density has a maximum there.", "The remaining notes are on the crystal's structure and ground state.", "The crystal's structure is within 0.1 Å of space group I-4.", "r²SCAN can give a metal moments that are too large, or that the real one lacks, and can choose the wrong order."], "values": {"mean_charges_e": {"V": 0.88, "Mo": -0.07, "Mn": -0.2}, "mean_basin_volumes_Å3": {"V": 11.7, "Mo": 17.8, "Mn": 12.9}}, "structure": {"cell": {"a": 6.806, "b": 6.927, "c": 4.822, "beta": 134.52}, "sites": [["V", "2a", 0, 0, 0], ["Mo", "2b", 0, 0.2488, 0.5], ["Mn", "4c", 0.0227, 0.6214, 0.7643], ["Mn", "4c", 0.2448, 0.8828, 0.7359]], "relaxed_in": "r²SCAN", "starting_structure": "a calculated one from the Alexandria database"}, "ground_state": {"method": "r²SCAN", "program": "our DFT code", "energy_above_hull_meV_per_atom": 211, "magnetic_order": "antiferromagnetic"}, "notes_on_the_results": {"notes": ["The remaining notes are on the crystal's structure and ground state.", "The crystal's relaxation began in space group F-43m with 6 atoms in the primitive cell, and didn't keep that symmetry."]}, "run_times": {"this_property": ["Our DFT code, r²SCAN single point with Bader charges (12 atoms, 864 k-points, spin-polarised): 1.8 min on 16 vCPUs (AMD EPYC)."]}}